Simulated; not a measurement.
{"formula": "Ce2SnH2", "space_group": "I4/mmm", "property": "magnetic ground state among collinear orders", "method": {"name": "r²SCAN", "program": "dft", "known_error": "On compounds of Ce, Yb and the actinides in our tests, it told rightly whether a magnet has a net moment or is an antiferromagnet in 29 of 41, and gave moments to 30 of 43 that have no magnetic order."}, "notes": ["The moments are spins alone, and a site's is that within a sphere whose radius is about 0.4 of its atom's shortest bond.", "The values with spin–orbit coupling rest on a further run, with no atom moved and the spins started along c. All the others leave it out. A small change in Ce's spin doesn't show that the coupling matters little.", "r²SCAN leaves the 4f electron of trivalent Ce at the Fermi level, which can make an insulator a metal. A partly filled 4f shell has several states in r²SCAN, and a calculation can end in one that is up to 0.1 eV per atom above the lowest.", "r²SCAN can give a metal moments that are too large, or that the real one lacks, and can choose the wrong order.", "The moment on Ce is the spin alone, without the orbital moment, which opposes the spin and is usually larger."], "caution": "Some of these results are doubtful; see the notes after them.", "values": {"magnetic_order": "antiferromagnetic", "kind_of_order_is_decided_in_this_method": true, "net_moment_μB_per_formula_unit": 0.0, "site_moments_μB": {"Ce": [0.92, -0.92]}, "with_spin_orbit": {"sizes_of_spin_moments_μB": {"Ce": 0.9}}, "without_it_on_the_same_k_points": {"sizes_of_spin_moments_μB": {"Ce": 0.92}}, "list_of_orders": [{"order": "the ground state's order (spins opposed in all of the Ce–Ce pairs at 3.37 Å, none at 3.69 Å and none at 4.18 Å)", "energy_meV_per_magnetic_atom": -8.0}, {"order": "spins opposed in all of the Ce–Ce pairs at 3.37 Å, half at 3.69 Å and all at 4.18 Å", "energy_meV_per_magnetic_atom": -1.9}, {"order": "spins opposed in all of the Ce–Ce pairs at 3.37 Å, half at 3.69 Å and half at 4.18 Å", "energy_meV_per_magnetic_atom": -0.6}, {"order": "parallel spins", "energy_meV_per_magnetic_atom": 0}]}, "structure": {"cell": {"a": 4.181, "c": 11.165}, "sites": [["Ce", "4e", 0, 0, 0.3492], ["Sn", "2a", 0, 0, 0], ["H", "4d", 0, 0.5, 0.25]], "relaxed_in": "r²SCAN", "starting_structure": "a calculated one from the Open Quantum Materials Database"}, "ground_state": {"method": "r²SCAN", "program": "dft", "energy_above_hull_meV_per_atom": 0}, "notes_on_the_results": {"notes": ["By their coarse meshes of k-points, the list's energies can be several meV off.", "Spins are opposed in all of the Ce–Ce pairs at 3.37 Å and in none at 3.69 Å. The spins form (001) layers 2.2 to 3.4 Å apart, two up and two down.", "This is the lowest state found from 18 collinear starts. The list's distances and energies, per Ce, are from rougher runs with fewer k-points, on one structure close to the final one. With the two compared states relaxed and with the full k-points, this state lies 7.6 meV per Ce below parallel spins. The list leaves out further states, from +1.9 up."]}}